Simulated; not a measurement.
{"material": "amorphous Ge₃₆Sb₃₂S₃₂", "family": "selector and phase-change alloys", "design": {"base": "Sb", "second": "S", "second_percent": 32, "third": "Ge", "third_percent": 36, "fourth": null, "fourth_percent": 0}, "nominal_atomic_percent": {"Ge": 36.0, "S": 32.0, "Sb": 32.0}, "method": "One cell of this glass, which learned potentials quenched from the melt and DFT then relaxed. One cell's values scatter about the glass's. The melts were cooled under a load, which was chosen to bring six trial glasses near their measured densities. So fast a quench leaves more disorder than a real glass has, and the composition may really crystallise or unmix. VASP then calculated the cells in r²SCAN+rVV10 at one k-point, without spin. A cell counts as relaxed if no force is over 0.15 eV/Å. A learned potential proposes how the ions follow a strain or a field, and directions in which it slides are pinned. That can leave one cell's modulus a fifth too high. The moduli are Voigt's averages, an upper bound. Neighbours are counted within 0.4 Å of the sum of their covalent radii but not across four-membered rings, and their means are over the atoms. The mean bond length averages each kind of bond's median. The formation energy is from the elements' crystals and molecules, whose runs had their own cutoff and k-meshes, with no correction. The electrons' responses are plain r²SCAN's. The spectrum is of independent electrons on a finer mesh, with the empty bands raised by HSE06's shift. Tauc's line is fitted where α is 100,000 to 400,000 per cm. The index is at 1550 nm, from that spectrum alone. The index leaves out the defects' absorption, below the Tauc gap or under 0.25 eV in r²SCAN. A nearly gapless cell's index can be a fifth from the others'.", "check_against_measurements": {"summary": "Against measurements on chalcogenide films and glasses, this method's mean error, and its root-mean-square error in a change, were: density 3% low and 4% (32 cases, and 1 with no value); Young's modulus 14% low and 20% (32 cases); index 7% high and 11% (18 cases); dielectric constant κ 4% high and 24% (8 cases, and 2 with no value); Tauc gap 22% low and 29% (27 cases). Over amorphous materials of all sorts, they were 1% high and 2% for 50 bond lengths, and 1% high and 13% for 53 coordination numbers. Between like materials the Tauc gap did no better than predicting no change. There were too few cases to judge dielectric constant κ. No formation energy or thermal conductivity was compared.", "properties": {"density": {"bar": "met", "least_change_taken_as_resolved": "10%"}, "Young's modulus": {"bar": "missed, with an error in a change of 20%, against a bar of 13% and 44% for predicting no change", "least_change_taken_as_resolved": "22%"}, "refractive index": {"bar": "missed, with an error in a change of 11%, against a bar of 3.5% and 22% for predicting no change", "least_change_taken_as_resolved": "13%"}, "mean bond length": {"bar": "missed, with an error in a change of 2.7% among films, against a bar of 2% and 22% for predicting no change", "least_change_taken_as_resolved": "4%"}, "mean coordination number": {"bar": "missed, with an error in a change of 13% (15% among films), against a bar of 10% and 69% for predicting no change", "least_change_taken_as_resolved": "17%"}}, "failed": {"Tauc gap, between like materials": "an error in a change of 29%, against a bar of 9% and 24% for predicting no change"}}, "atoms_in_the_cell": {"Ge": 36, "S": 32, "Sb": 32}, "density_g_per_cm3": 4.752, "youngs_modulus_gpa": 41.349, "mean_coordination": 3.08, "mean_bond_length_angstrom": 2.545, "formation_energy_ev_per_atom": -0.046, "bulk_modulus_gpa": 29.029, "shear_modulus_gpa": 16.374, "failures": [], "structure_from_the_learned_potential": {"cubic_cell_side_angstrom": 13.79, "positions_angstrom": {"Ge": [[3.172, 9.963, 7.002], [12.2, 0.438, 12.652], [8.82, 0.285, 12.065], [5.521, 2.328, 8.527], [0.327, 8.061, 6.473], [3.37, 4.832, 9.512], [8.317, 13.266, 8.847], [4.222, 11.954, 7.981], [5.904, 10.841, 9.368], [8.827, 13.757, 4.559], [0.883, 11.384, 4.015], [6.917, 12.14, 3.134], [8.162, 1.802, 7.953], [3.908, 0.961, 5.586], [7.272, 2.895, 0.73], [1.689, 9.887, 1.041], [5.536, 0.667, 3.29], [3.593, 4.257, 1.312], [11.523, 6.622, 12.269], [11.443, 5.153, 2.127], [5.699, 8.434, 9.303], [10.595, 1.267, 3.17], [4.564, 0.969, 0.915], [1.255, 0.23, 0.859], [11.78, 0.625, 10.139], [12.488, 8.684, 13.174], [11.946, 11.91, 13.482], [10.723, 2.238, 8.471], [3.584, 11.354, 1.598], [9.538, 3.157, 13.511], [7.933, 5.175, 8.75], [11.929, 5.004, 5.886], [1.323, 0.146, 8.511], [1.096, 8.521, 12.863], [11.311, 1.806, 0.787], [1.555, 6.116, 12.726]], "S": [[5.805, 4.45, 9.493], [1.986, 5.817, 1.126], [3.062, 12.279, 3.56], [11.85, 10.384, 11.82], [0.193, 11.681, 0.867], [5.396, 13.333, 6.706], [12.652, 0.454, 3.688], [1.353, 2.2, 9.301], [1.006, 10.311, 6.352], [1.334, 9.263, 3.137], [10.111, 12.838, 10.244], [8.207, 6.068, 10.912], [3.283, 3.733, 3.453], [0.601, 0.717, 12.496], [3.36, 13.032, 13.78], [7.33, 2.083, 2.794], [8.149, 1.866, 5.743], [13.206, 12.888, 9.1], [6.177, 1.417, 13.214], [1.696, 0.095, 6.336], [8.433, 12.026, 1.385], [7.844, 11.152, 8.305], [10.078, 12.474, 5.975], [9.224, 2.51, 11.389], [3.035, 12.965, 9.588], [6.969, 13.771, 10.618], [5.655, 10.721, 1.545], [3.482, 5.882, 11.653], [2.929, 2.415, 0.213], [4.267, 9.576, 12.471], [4.443, 2.953, 6.636], [12.05, 1.807, 6.692]], "Sb": [[7.996, 8.163, 3.097], [11.031, 4.898, 8.424], [8.091, 9.643, 12.665], [6.087, 7.696, 11.838], [10.73, 11.616, 2.096], [10.248, 3.901, 4.102], [7.599, 7.596, 7.559], [12.419, 13.261, 6.005], [11.675, 7.638, 5.401], [10.445, 8.743, 8.164], [5.897, 5.147, 0.268], [12.742, 7.33, 2.754], [2.289, 10.002, 11.024], [4.457, 9.144, 4.808], [9.717, 8.009, 10.815], [0.635, 4.034, 6.035], [13.334, 8.134, 9.021], [8.413, 6.131, 5.057], [0.985, 2.427, 3.554], [5.45, 7.045, 2.396], [13.315, 3.533, 1.185], [4.541, 6.627, 6.254], [3.054, 8.07, 8.934], [7.191, 10.119, 5.064], [10.72, 8.801, 1.387], [5.997, 11.604, 11.872], [1.883, 6.388, 4.978], [3.523, 2.26, 10.477], [9.695, 5.766, 0.219], [13.277, 4.641, 11.833], [0.051, 5.342, 9.054], [5.859, 4.957, 4.326]]}}, "structure_relaxed_by_dft": {"cubic_cell_side_angstrom": 13.81, "positions_angstrom": {"Ge": [[3.223, 9.97, 7.008], [12.247, 0.52, 12.65], [8.782, 0.252, 12.052], [5.667, 2.392, 8.48], [0.307, 8.072, 6.4], [3.34, 4.904, 9.523], [8.334, 13.175, 8.77], [4.267, 11.976, 7.954], [5.873, 10.799, 9.408], [8.815, 13.73, 4.675], [0.895, 11.442, 4.063], [6.878, 12.017, 2.99], [8.224, 1.721, 7.957], [4.001, 0.997, 5.457], [7.286, 2.892, 0.744], [1.643, 9.932, 1.061], [5.643, 0.55, 3.253], [3.561, 4.199, 1.375], [11.516, 6.684, 12.386], [11.383, 5.186, 2.152], [5.626, 8.382, 9.453], [10.649, 1.093, 3.183], [4.661, 0.915, 0.883], [1.325, 0.369, 0.843], [11.715, 0.633, 10.162], [12.483, 8.763, 13.25], [12.04, 11.997, 13.464], [10.696, 2.287, 8.528], [3.549, 11.383, 1.587], [9.525, 3.162, 13.527], [8.011, 5.247, 8.806], [11.876, 5.053, 5.9], [1.3, 0.085, 8.524], [1.065, 8.505, 12.936], [11.274, 1.794, 0.806], [1.501, 6.089, 12.82]], "S": [[5.909, 4.482, 9.449], [1.948, 5.775, 1.218], [3.058, 12.377, 3.521], [11.988, 10.469, 11.819], [0.193, 11.786, 0.891], [5.466, 13.385, 6.731], [12.746, 0.413, 3.797], [1.485, 2.199, 9.171], [1.039, 10.321, 6.375], [1.301, 9.301, 3.163], [10.106, 12.806, 10.214], [8.224, 6.118, 10.975], [3.326, 3.58, 3.501], [0.626, 0.832, 12.485], [3.377, 13.03, 13.769], [7.402, 2.0, 2.78], [8.202, 1.901, 5.744], [13.177, 12.921, 9.187], [6.244, 1.43, 13.162], [1.545, 0.006, 6.352], [8.426, 12.111, 1.262], [7.835, 11.027, 8.334], [10.033, 12.548, 6.2], [9.219, 2.502, 11.395], [2.996, 12.875, 9.587], [6.96, 13.767, 10.553], [5.608, 10.636, 1.494], [3.426, 5.871, 11.716], [3.007, 2.369, 0.176], [4.235, 9.677, 12.562], [4.701, 2.971, 6.538], [12.001, 1.838, 6.741]], "Sb": [[7.914, 8.004, 2.914], [11.022, 4.989, 8.512], [8.205, 9.786, 12.645], [6.032, 7.821, 12.042], [10.725, 11.813, 2.035], [10.201, 3.909, 4.137], [7.444, 7.6, 7.602], [12.46, 13.275, 6.172], [11.651, 7.678, 5.291], [10.526, 8.607, 8.151], [5.819, 5.084, 0.236], [12.792, 7.352, 2.688], [2.231, 10.09, 11.127], [4.589, 9.168, 4.803], [9.751, 8.037, 10.819], [0.589, 4.149, 6.077], [13.392, 8.055, 8.977], [8.463, 6.114, 5.044], [0.87, 2.479, 3.632], [5.274, 7.048, 2.303], [13.265, 3.537, 1.245], [4.739, 6.702, 6.273], [2.943, 8.154, 9.043], [7.361, 10.046, 4.928], [10.742, 8.939, 1.456], [6.048, 11.668, 11.897], [1.895, 6.433, 4.985], [3.634, 2.234, 10.369], [9.633, 5.772, 0.242], [13.182, 4.635, 11.892], [0.137, 5.219, 9.112], [5.834, 4.986, 4.253]]}}, "run_times": ["melt and quench on a learned NEP in LAMMPS, and an anneal on PET-MAD-S 1.6, 6 runs (100 atoms): 1,086 to 1,177 s each on 4 vCPUs (AMD EPYC).", "r²SCAN+rVV10 relaxation in VASP, 6 runs (100 atoms): 507 to 790 s each on 16 vCPUs (AMD EPYC, Intel Xeon).", "r²SCAN response to a field in VASP, with no result, 3 runs: 91 to 16,373 s each on 16 vCPUs (AMD EPYC).", "r²SCAN+rVV10 elastic constants in VASP, 6 runs (100 atoms): 599 to 1,449 s each on 16 vCPUs (AMD EPYC, Intel Xeon).", "HSE06 levels in VASP, 4 runs (100 atoms): 123 to 183 s each on 16 vCPUs (AMD EPYC).", "r²SCAN optical spectrum in VASP, 4 runs (100 atoms): 475 to 555 s each on 16 vCPUs (AMD EPYC, Intel Xeon).", "r²SCAN response to a field in VASP (100 atoms): 4,189 s on 16 vCPUs (AMD EPYC).", "r²SCAN+rVV10 force constants in VASP (100 atoms): 602 s on 16 vCPUs (Intel Xeon)."]}